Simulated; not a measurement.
{"formula": "Ag2CO3", "space_group": "P2_1/m", "property": "lattice thermal conductivity", "of": {"temperature_K": 600}, "method": {"name": "the phonons' Boltzmann equation with three-phonon, four-phonon and isotope scattering, and wave-like tunnelling between branches, on forces from r²SCAN", "program": "The DFT code, phono3py 4.13 and FourPhonon 1.3, with our own scripts for the force constants", "known_error": "In our tests near 300 K, some in PBEsol, crystals that were too anharmonic for this method or had imaginary modes came out at 0.3 to 4 times the measured value."}, "notes": ["Wavevectors q are in the reciprocal axes of the conventional cell.", "The remaining notes are on the crystal's structure and ground state.", "r²SCAN puts Cu's and Ag's filled d levels too high, so such a compound's gap is typically 0.8 to 1.5 eV too narrow, and can close."], "caution": "Some of these results are doubtful; see the notes after them.", "structure": {"cell": {"a": 3.181, "b": 9.642, "c": 4.905, "beta": 93.65}, "sites": [["Ag", "4f", 0.2363, 0.0716, 0.2007], ["C", "2e", 0.7977, 0.25, 0.7146], ["O", "2e", -0.0256, 0.25, 0.9601], ["O", "4f", 0.2897, 0.6348, 0.4069]], "relaxed_in": "r²SCAN", "starting_structure": "a calculated one from the Alexandria database"}, "values": {"conductivity_W_per_m_K": null}, "ground_state": {"method": "r²SCAN", "program": "dft", "energy_above_hull_meV_per_atom": 0, "magnetic_order": "none"}, "notes_on_the_results": {"notes": ["The conductivity isn't settled, since at 600 K the calculated widths of its phonons are on average 28.8% of their frequencies, counting none as over 100%, and we trust this perturbation theory only up to 8%. Without four-phonon scattering, whose calculated rates are unsure once they are so high, the mean width would be 10.2%. The fitted force constants give no imaginary phonon.", "The solution itself came to 0.78 W/(m K), as a mean over directions. That and the figures below may be far off, and count as no values. In our tests, crystals that were too anharmonic mostly came out at 0.4 to 0.9 times their measured conductivities, but CuI at 4 times. The force constants were fitted to the forces in 118 randomly displaced supercells, with Born charges found by perturbation theory with r²SCAN.", "By direction, the solution came to 0.48 W/(m K) along a, 1.10 along b and 0.72 along c, and its principal values are 0.33, 0.90 and 1.10. The lowest lies 31° from a.", "The heat capacity is 2.87 MJ/(m³ K). In displacements as large as classical thermal motion's, the cubic forces are 21% of the harmonic ones. The strongest bonds set that figure, which says little of a loosely held atom. Over all the modes, most of which carry little heat, the phonons' widths are on average 28.8% of their frequencies, and would be 10.2% without four-phonon scattering. Four-phonon collisions make 42% of the scattering of those that carry the heat.", "Half of the heat is carried by phonons below 68 cm⁻¹, and nine tenths below 287, in a spectrum that reaches 1504 and whose widest gap runs from 331 to 714. Half is carried by free paths of over 0.55 nm, in modes that hold 5.1% of the heat capacity. Half is carried by phonons that are faster than 1.7 km/s, and half by those that live longer than 0.38 ps. These medians follow whichever modes still carry the heat, so more scattering can raise them. Those figures are of the mean over directions. In the worst one, half of the heat is carried by modes that hold 2.6% of the heat capacity, and the carriers' velocities have a median component that way of 1.1 km/s, and their lifetimes a median of 0.44 ps. In the best, those are 2.9%, 1.7 km/s and 0.31 ps.", "By frequency, in steps of 100 cm⁻¹ from zero, the shares of the heat are 62, 15, 15, 2, 0, 0, 0 and 2%, with 3% above 800. By branch, counted from the lowest at each wavevector, the first 6 carry 14, 9, 6, 15, 4 and 2%, and the other 30 together 50%.", "These are the 8 modes with the largest shares of the heat on this mesh of 675 wavevectors, each with its number of equivalent wavevectors, its frequency, speed and lifetime, and their joint share: branch 4 at q = (1/15, 0, 0), ×2, 23 cm⁻¹, 4.0 km/s, 5.1 ps, 4.0%; branch 4 at q = (0, 1/5, 0), ×2, 35 cm⁻¹, 4.6 km/s, 3.4 ps, 3.4%; branch 4 at q = (1/15, 1/5, 0), ×4, 38 cm⁻¹, 4.1 km/s, 1.6 ps, 2.2%; branch 1 at q = (1/15, 0, 0), ×2, 9 cm⁻¹, 1.9 km/s, 11 ps, 1.8%; branch 2 at q = (0, 1/5, 0), ×2, 15 cm⁻¹, 2.2 km/s, 7.5 ps, 1.7%; branch 4 at q = (1/15, 1/5, −1/9), ×4, 42 cm⁻¹, 3.6 km/s, 1.2 ps, 1.2%; branch 1 at q = (0, 0, 1/9), ×2, 12 cm⁻¹, 1.5 km/s, 9.1 ps, 1.1%; branch 1 at q = (1/15, 0, −1/9), ×2, 11 cm⁻¹, 1.7 km/s, 8.2 ps, 1.0%. The modes nearest Γ also stand for the longer waves that the mesh misses, so their shares, and those of the lowest frequencies, depend on the mesh. The four-phonon rates are sampled at random, so the lifetime and share of a mode that is scattered mostly that way can be far off.", "It would be 49% higher without four-phonon scattering, the same with one isotope of each element, and 1% lower by relaxation times, which treat every collision as resisting the flow. Tunnelling between modes gives 60% of it, or 0.47 W/(m K), which is left out of the shares of the heat above. Our own correction for the longest sound waves, which phono3py's mesh samples poorly, gives 4% of the conductivity. In grains of 100 nm, whose walls scatter every phonon, it is 0.77 W/(m K), or 99% as much. That includes 0.47 W/(m K) of tunnelling, which was calculated again with the walls' scattering added to the modes' widths. Of the heat in those grains, tunnelling aside, half is carried below 73 cm⁻¹ and nine tenths below 289, and the lowest three branches carry 28%. With tunnelling, the conductivity within such a grain is 0.47 W/(m K) along a, 1.09 along b and 0.70 along c. Tunnelling isn't calculated again for the mean values without four-phonon scattering and with one isotope of each element, but is held at 0.47 W/(m K).", "By the fitted force constants, the lowest optical mode at Γ is 18 cm⁻¹, moving the atoms mostly along a, with 97% of its kinetic energy on Ag; and the lowest mode of the waves that double the cell, at q = (0, 1/2, 0), is 13 cm⁻¹, moving the atoms mostly along a, with 87% of its kinetic energy on Ag and 11% on O. Under 40 cm⁻¹ the fit can be off by tens of cm⁻¹, and can hide a weak instability. A mode can be low because its atoms are heavy, so these shares needn't show which atom is held most loosely.", "At 600 K its phonons are strongly damped. Heat then also shifts their frequencies, which is left out, and can change the value by a third or more. The widths and the four-phonon share may be too high, and the conductivity too low, since the crystal has stiff bonds, with phonons up to 1504 cm⁻¹, and where such bonds swing, as in a molecular ion, this method can overstate four-phonon scattering.", "In its harmonic spectrum, by frozen waves, a mode at Γ or on the zone's boundary is too soft, beside the calculation's noise, to be sure of its frequency or that it's real."]}, "run_times": {"this_property": ["Drawing of randomly displaced supercells: 2 s on 4 vCPUs (AMD EPYC).", "r²SCAN single point, 102 runs: from 5 s (48 atoms, 12 k-points) to 41 s (60 atoms, 3×3×3 k-mesh) on 16 vCPUs, summing to 20 min.", "r²SCAN single point, 20 runs (36 atoms): from 21 s (12 k-points) to 36 s (16 k-points) on 4 vCPUs (Intel Xeon), summing to 9.8 min.", "r²SCAN DFPT permittivity and Born charges with their ground state (12 atoms, 96 k-points, further k-points of its own for the field's response): 36 s on 16 vCPUs (AMD EPYC).", "phono3py and FourPhonon, phonon Boltzmann transport with three-phonon scattering and randomly sampled four-phonon processes, after a fit of force constants to given forces (12 atoms, 675 three-phonon q-points): 4.0 min on 16 vCPUs (Intel Xeon).", "Together these used 7.1 vCPU-hours."]}}